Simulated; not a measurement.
{"formula": "Ba3HfTi2O9", "space_group": "P-3m1", "property": "elastic stiffness", "method": {"name": "r²SCAN, from the stresses under strains of about 1% with the atoms relaxed, at 0 K", "program": "dft", "known_error": "In our tests of r²SCAN on semiconductors and insulators without moments, the bulk modulus was typically 6% from the measured one (167 crystals), and the shear modulus 4%, mostly too high (57)."}, "notes": ["The constants are the independent ones, in Voigt's notation, with x along a and y in the plane of a and b.", "The first three moduli are a polycrystal's, as Hill's means of Reuss's and Voigt's bounds, and they give the sound speeds and the Debye temperature. The hydrostatic bulk modulus is a single crystal's, in the limit of zero pressure. The minimum conductivity is Cahill's estimate of what vibrations alone would carry in the same solid fully disordered, at high temperature, and isn't the crystal's.", "An elastically stable crystal can still have unstable vibrations.", "The values leave out spin–orbit coupling.", "The remaining notes are on the crystal's structure and ground state.", "The gap in r²SCAN is typically 20 to 30% too narrow, by our tests."], "values": {"bulk_modulus_GPa": 177, "shear_modulus_GPa": 114, "young_modulus_GPa": 281, "poisson_ratio": 0.23, "elastically_stable": true, "elastic_constants_GPa": {"C11": 332, "C12": 102, "C13": 97.1, "C33": 333, "C44": 111, "C14": 6.2}, "density_g_per_cm3": 6.9, "hydrostatic_bulk_modulus_GPa": 177, "bulk_modulus_bounds_GPa": [177, 177], "shear_modulus_bounds_GPa": [114, 114], "universal_anisotropy_index": 0.02, "bulk_over_shear_modulus": 1.55, "young_moduli_along_x_y_z_GPa": [285, 285, 290], "linear_compressibilities_along_x_y_z_per_TPa": [1.88, 1.88, 1.9], "longitudinal_sound_speed_km_per_s": 6.9, "transverse_sound_speed_km_per_s": 4.06, "mean_sound_speed_km_per_s": 4.5, "debye_temperature_K": 566, "minimum_lattice_thermal_conductivity_W_per_m_K": 1.5}, "structure": {"cell": {"a": 5.73, "c": 7.025}, "sites": [["Ba", "1a", 0, 0, 0], ["Ba", "2d", "1/3", "2/3", 0.3279], ["Hf", "1b", 0, 0, 0.5], ["Ti", "2d", "1/3", "2/3", 0.8366], ["O", "3e", 0.5, 0, 0], ["O", "6i", 0.1712, 0.8288, 0.6729]], "relaxed_in": "r²SCAN", "starting_structure": "a calculated one from the Alexandria database"}, "ground_state": {"method": "r²SCAN", "program": "dft", "energy_above_hull_meV_per_atom": 8, "magnetic_order": "none"}, "run_times": {"this_property": ["r²SCAN relaxation in a fixed cell for the elastic constants, 4 runs (15 atoms, 100 k-points): from 12 s (4 steps) to 19 s (5 steps) on 16 vCPUs (AMD EPYC), summing to 60 s."]}}